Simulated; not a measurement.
{"material": "Nb3Be2", "structure_type": "space group P4/mbm", "space_group": "P4/mbm (127)", "method": "Plane-wave PAW DFT, on a perfect, fully ordered crystal. r²SCAN, PBEsol and RPBE each relaxed it at 0 K within its space group, and searched its primitive cell for a lower electronic or magnetic state. Each keeps its own lattice. The main method is r²SCAN, whose lattice and moments any further method takes, with no such search. Spin–orbit coupling is left out unless it's named. Each film or square line is a flawless single crystal at 295 K, with the bulk's bands, and with walls that are assumed to scatter every electron diffusely. Grain boundaries, liners, surface states and confinement are left out, so the narrowest widths only show that model's limit. It's solved in the relaxation-time approximation, in which each state takes the transport time of the nearest patch of the Fermi surface in the bulk's full Boltzmann solution for scattering by phonons. A mean is over 192 evenly spread orientations, as for long grains in series.", "lab_check": "This model passed its lab check on elemental metals' films. With diffuse faces the main method differed from 16 measured rises in resistivity of thin single-crystal films, of 6 elemental metals and nearly all from one laboratory, by 39% on average (12 too low), where our limit for passing is 50%, and gave about half of the one magnet's. It differed from 12 less certain values by a factor of 1.5 on average. An earlier study of this model missed a stricter limit on more films. Lines are unchecked. No compound has a firm check.", "conventional_cell_by_method": {"r²SCAN": {"a_A": 6.5087, "c_A": 3.3628}, "PBEsol": {"a_A": 6.4561, "c_A": 3.3325}, "RPBE": {"a_A": 6.5536, "c_A": 3.3864}}, "primitive_cell_in_r²SCAN": {"vectors_A": [[6.5087, 0.0, 0.0], [0.0, 6.5087, 0.0], [0.0, 0.0, 3.3628]], "fractional_sites": [["Nb", 0.0, 0.0, 0.0], ["Nb", 0.5, 0.5, 0.0], ["Nb", 0.1796, 0.6796, 0.5], ["Nb", 0.8204, 0.3204, 0.5], ["Nb", 0.3204, 0.1796, 0.5], ["Nb", 0.6796, 0.8204, 0.5], ["Be", 0.3866, 0.8866, 0.0], ["Be", 0.6134, 0.1134, 0.0], ["Be", 0.1134, 0.3866, 0.0], ["Be", 0.8866, 0.6134, 0.0]]}, "largest_difference_from_a_fuller_solution_on_the_Cartesian_axes_at_5_to_20_nm_percent": {"r²SCAN": 0.7, "PBEsol": 0.6, "RPBE": 0.6, "r²SCAN with spin–orbit coupling": 0.5}, "widths_nm": [2, 3, 4, 5, 7, 10, 15, 20, 30, 50], "mean_resistivity_uohm_cm": {"r²SCAN": {"bulk": 41.7, "film": [65.9, 57.8, 53.7, 51.2, 48.3, 46.2, 44.7, 43.9, 43.1, 42.6], "line": [89.7, 73.4, 65.2, 60.3, 54.7, 50.6, 47.5, 46.0, 44.5, 43.4]}, "PBEsol": {"bulk": 41.4, "film": [65.5, 57.5, 53.4, 50.9, 48.0, 45.9, 44.3, 43.6, 42.8, 42.3], "line": [89.4, 73.1, 64.9, 60.0, 54.4, 50.3, 47.2, 45.7, 44.2, 43.1]}, "RPBE": {"bulk": 42.6, "film": [67.2, 59.1, 54.9, 52.3, 49.4, 47.2, 45.6, 44.8, 44.1, 43.5], "line": [91.6, 75.0, 66.6, 61.6, 55.9, 51.7, 48.5, 47.0, 45.5, 44.3]}, "r²SCAN with spin–orbit coupling": {"bulk": 43.0, "film": [67.5, 59.3, 55.1, 52.6, 49.7, 47.6, 46.0, 45.2, 44.4, 43.9], "line": [91.7, 75.1, 66.8, 61.8, 56.2, 52.0, 48.9, 47.3, 45.9, 44.7]}}, "least_and_most_of_the_orientations_tried_in_r²SCAN_uohm_cm": {"film": {"5 nm": [34.0, 60.9], "10 nm": [31.5, 54.1], "20 nm": [30.3, 50.9]}, "line": {"5 nm": [38.8, 72.3], "10 nm": [33.8, 59.6], "20 nm": [31.4, 53.6]}}, "by_top_face_in_r²SCAN_uohm_cm": {"(001), with the current along [100]": {"film": {"5 nm": 58.9, "10 nm": 53.2, "20 nm": 50.5}, "line": {"5 nm": 72.0, "10 nm": 59.4, "20 nm": 53.4}}, "(001), with the current at right angles to [100]": {"film": {"5 nm": 58.9, "10 nm": 53.2, "20 nm": 50.5}, "line": {"5 nm": 72.0, "10 nm": 59.4, "20 nm": 53.4}}, "(100), with the current along [001]": {"film": {"5 nm": 34.4, "10 nm": 31.7, "20 nm": 30.4}, "line": {"5 nm": 39.2, "10 nm": 34.0, "20 nm": 31.6}}, "(100), with the current at right angles to [001]": {"film": {"5 nm": 60.9, "10 nm": 54.1, "20 nm": 50.9}, "line": {"5 nm": 72.0, "10 nm": 59.4, "20 nm": 53.4}}, "(110), with the current along [001]": {"film": {"5 nm": 34.0, "10 nm": 31.5, "20 nm": 30.3}, "line": {"5 nm": 38.8, "10 nm": 33.8, "20 nm": 31.4}}, "(110), with the current at right angles to [001]": {"film": {"5 nm": 54.8, "10 nm": 51.3, "20 nm": 49.6}, "line": {"5 nm": 65.5, "10 nm": 56.4, "20 nm": 52.1}}, "(101), with the current along [010]": {"film": {"5 nm": 59.9, "10 nm": 53.6, "20 nm": 50.7}, "line": {"5 nm": 72.3, "10 nm": 59.6, "20 nm": 53.6}}, "(101), with the current at right angles to [010]": {"film": {"5 nm": 55.2, "10 nm": 49.3, "20 nm": 46.6}, "line": {"5 nm": 66.2, "10 nm": 54.6, "20 nm": 49.1}}, "(111), with the current along [10-1]": {"film": {"5 nm": 55.0, "10 nm": 49.3, "20 nm": 46.5}, "line": {"5 nm": 66.1, "10 nm": 54.6, "20 nm": 49.1}}, "(111), with the current at right angles to [10-1]": {"film": {"5 nm": 56.1, "10 nm": 50.5, "20 nm": 47.8}, "line": {"5 nm": 67.8, "10 nm": 56.1, "20 nm": 50.5}}}, "mean_resistivity_of_a_10_nm_line": {"range_across_methods_as_percent_of_their_mean": 3.3, "over_copper's_in_the_same_functional": {"r²SCAN": 6.23, "PBEsol": 6.27, "RPBE": 5.96, "r²SCAN with spin–orbit coupling": 6.4}}, "mean_resistivity_of_a_5_nm_line": {"range_across_methods_as_percent_of_their_mean": 3.0, "over_copper's_in_the_same_functional": {"r²SCAN": 4.16, "PBEsol": 4.18, "RPBE": 3.99, "r²SCAN with spin–orbit coupling": 4.26}}, "run_times": ["r²SCAN relaxation of the crystal, with a search for lower electronic states, in the DFT code (10 atoms): 100 s on 32 vCPUs (AMD EPYC 9755).", "PBEsol relaxation of the crystal, with a search for lower electronic states, in the DFT code (10 atoms): 31 s on 32 vCPUs (AMD EPYC).", "RPBE relaxation of the crystal, with a search for lower electronic states, in the DFT code (10 atoms): 90 s on 32 vCPUs (Intel Xeon).", "r²SCAN phonons and phonon-limited resistivity, in the DFT code (10 atoms): 806 s on 32 vCPUs (AMD EPYC).", "PBEsol phonons and phonon-limited resistivity, in the DFT code (10 atoms): 71 s on one H100.", "RPBE phonons and phonon-limited resistivity, in the DFT code (10 atoms): 55 s on one H100.", "r²SCAN with spin–orbit coupling phonons and phonon-limited resistivity, in the DFT code (10 atoms): 5,851 s on 32 vCPUs (Intel Xeon)."]}